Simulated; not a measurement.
{"formula": "BaSrCdBiAs", "space_group": "Cmc2_1", "property": "refractive index and optical absorption", "method": {"name": "r²SCAN+rVV10 by independent particles, moved to HSE06's gap, without excitons, local fields, phonons or spin–orbit coupling", "program": "dft", "known_error": "In our test on PbTe, whose gap spin–orbit coupling nearly closes, this method falsely made it a solar cell of 28% efficiency."}, "notes": ["If p, d or f levels of Bi form a band edge, spin–orbit coupling mixes them, which can brighten a weak or forbidden transition, though not one that parity forbids, and can shrink the spread between polarisations.", "The onsets share the error of HSE06's gap. In our tests on 56 compounds of Tl, Pb or Bi, HSE06 without spin–orbit coupling missed the measured gap by 0.5 eV on average, and was usually too wide.", "The remaining notes are on the crystal's structure and ground state.", "The ground state's two gaps alone don't show whether spin–orbit coupling has inverted the bands.", "Without spin–orbit coupling, the gap in r²SCAN+rVV10 of a compound of Pb, Bi or Po can be far wider than the real one, as it is in PbTe and Bi₂Te₃.", "With spin–orbit coupling a gap in r²SCAN+rVV10 is usually too narrow, unless the bands are inverted, so it needn't be nearer the real one than the gap without."], "caution": "Some of these results are doubtful; see the notes after them.", "values": {"refractive_index_at_long_wavelengths": 3.31, "electronic_permittivity": 10.9, "refractive_index_at_589_nm": 3.9, "refractive_index_at_589_nm_by_polarisation": {"along a": 3.93, "along b": 3.81, "along c": 3.97}, "birefringence_at_long_wavelengths": 0.139, "birefringence_at_589_nm": 0.152, "abbe_number": null, "onset_of_direct_absorption_at_1_per_μm_eV": 0.9, "onset_above_band_gap_eV": 0.31, "onset_of_direct_absorption_at_10_per_μm_eV": 1.98, "direct_absorption_at_589_nm_per_μm": 12, "efficiency_of_an_ideal_solar_cell_0.5_μm_thick_by_direct_absorption_percent": 15.4}, "structure": {"cell": {"a": 4.712, "b": 17.538, "c": 8.096}, "sites": [["Ba", "4a", 0, 0.2209, 0], ["Sr", "4a", 0, 0.0305, 0.3766], ["Cd", "4a", 0, 0.4083, 0.2113], ["Bi", "4a", 0, 0.4265, 0.5892], ["As", "4a", 0, 0.1625, 0.6211]], "relaxed_in": "r²SCAN+rVV10", "starting_structure": "a calculated one from the Open Quantum Materials Database"}, "ground_state": {"method": "r²SCAN+rVV10", "program": "dft", "energy_above_hull_meV_per_atom": 8, "magnetic_order": "none"}, "notes_on_the_results": {"notes": ["Spin–orbit coupling takes much of HSE06's gap, so this spectrum, which lacks it, may be far from the real one.", "Every transition is moved up by 0.21 eV, which makes the least direct gap 0.59 eV, as in HSE06. That is also its band gap.", "The transition across r²SCAN+rVV10's least direct gap, at Γ, is weak: its Kane energy 2|p|²/m is 0.64 eV, as a mean over polarisations (1.9 along a, 0.00 along b and 0.00 along c). The first transition at that point whose mean Kane energy is 1 eV or more lies 0.25 eV higher.", "Direct absorption that is under 1 per μm, but can still matter in a thick piece, begins at the least direct gap of 0.59 eV.", "Some polarisation reaches 1 per μm at 0.85 eV, and at 1.20 eV all of them do, a spread of 0.35 eV. By axis, it is first reached at 1.20 eV along a, 0.85 eV along b and 0.96 eV along c.", "Up to 8 eV, the mean ε₂, smoothed by 0.1 eV, has a peak of 18 at 2.9 eV.", "Light of 589 nm lies above the direct gap, so the index there is the real part of a complex one, which we haven't tested and which can change fast with the wavelength. The mean index rises by 0.5475 from 656 to 486 nm, for an Abbe number of 5.3, which doesn't count, since the crystal absorbs at or near those wavelengths.", "Sunlight (AM1.5G) offers 62.8 mA/cm² above the band gap of 0.59 eV, of which a film 500 nm thick on a mirror, with no reflection at its front, absorbs 52.8. With only the radiative loss of a perfect absorber with that gap, a film's efficiency would be 15.4%.", "Spin–orbit coupling, which is left out, narrows the least direct gap by 0.25 eV, and may move the onsets by as much. A solar cell's efficiency could be far from this one.", "Spin–orbit coupling may invert these bands, which would make this spectrum's edge false."]}, "run_times": {"this_property": ["HSE06 single point (10 atoms, 48 k-points): 22 s on 16 vCPUs (Intel Xeon).", "r²SCAN+rVV10 single point with independent-particle optics (10 atoms, 144 k-points, 148 bands, k·p interpolation between the k-points): 2.4 min on 4 vCPUs (Intel Xeon).", "r²SCAN+rVV10 single point with independent-particle optics (10 atoms, 144 k-points, 1 k-point for the optics, 34 empty bands): 87 s on 4 vCPUs (Intel Xeon).", "Together these used 21 vCPU-minutes."]}}